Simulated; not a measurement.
{"formula": "SrIrIn4", "space_group": "Pmma", "property": "surface energy and work function", "of": {"face": "(1 0 1)", "terminations": ["In, with Sr at 0.83 Å beneath it as cut", "Sr, with In at 0.27 Å beneath it as cut"]}, "method": {"name": "r²SCAN on a slab", "program": "dft", "known_error": "In our r²SCAN tests, work functions were 0.2 eV too low on average and up to 0.7 (37 faces of 16 crystals), and five elements' mean surface energies within 21% of measurement; compounds' are untested."}, "notes": ["The surface stress is rough: in our test on one face of a metal, it went from 0.8 to 1.9 N/m with the mesh and the thickness.", "The cut breaks 21.8 Sr–In (3.38 to 3.74 Å), 13.9 In–In (3.11 to 3.36 Å) and 2.0 Ir–In (2.62 Å) bonds per nm², for the two new faces together.", "The slab's two sides differ, so its energy and stress are their means, and any pair of numbers is in the order of the terminations.", "The slab is bare and stoichiometric. A learned potential (PET-OMat) chose its cut and starting positions, from which r²SCAN relaxed it, with its middle held. A reconstruction may have been missed, and no other thickness was tried.", "The values leave out spin–orbit coupling."], "values": {"mean_surface_energy_J_per_m2": 0.91, "work_function_eV": [3.8, 3.21], "mean_tensile_surface_stress_averaged_over_directions_N_per_m": 0.8, "outer_atoms_move_out_from_slab_middle_A": [{"In": 0.03}, {"Sr": -0.17}]}, "structure": {"cell": {"a": 8.693, "b": 4.346, "c": 7.695}, "sites": [["Sr", "2e", 0.25, 0, 0.3948], ["Ir", "2e", 0.25, 0, 0.8107], ["In", "2a", 0, 0, 0], ["In", "2f", 0.25, 0.5, 0.0589], ["In", "4j", 0.067, 0.5, 0.6918]], "relaxed_in": "r²SCAN", "starting_structure": "a calculated one from the Materials Project", "slab": {"atoms": 24, "thickness_A": 11.5, "surface_cell": {"a": 4.35, "b": 11.61, "gamma": 90.0}}}, "ground_state": {"method": "r²SCAN", "program": "dft", "energy_above_hull_meV_per_atom": 0, "magnetic_order": "none"}, "notes_on_the_results": {"notes": ["Another cut of this face gives 0.89 J/m²."]}, "run_times": {"this_property": ["The learned potential PET-OMat, first guess at the structure, which DFT may not use (12 atoms): 12 s on 4 vCPUs (Intel Xeon).", "The learned potential PET-OMat, screening and relaxations of candidate slabs, 3 runs (at most 112 atoms): from 59 s (1 face) to 3.4 min (13 faces) on 16 vCPUs (AMD EPYC), summing to 5.6 min.", "r²SCAN relaxation in a fixed cell, 5 runs (cell with vacuum): from 33 s (24 atoms, 45 k-points, 4 steps) to 2.2 min (48 atoms, 27 k-points, 8 steps) on 16 vCPUs (AMD EPYC), summing to 6.7 min.", "r²SCAN single point, 10 runs: from 22 s (12 atoms, 819 k-points) to 1.9 min (48 atoms, 52 k-points, cell with vacuum) on 16 vCPUs (AMD EPYC), summing to 9.5 min.", "Together these used 5.8 vCPU-hours.", "These runs were for 5 cuts of its faces together."]}}